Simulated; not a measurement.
{"formula": "MnGaAlSe4", "space_group": "I-4", "property": "magnetic ordering temperature, exchange couplings and magnons", "method": {"name": "r²SCAN+rVV10 fit to collinear orders' energies, with a classical Monte Carlo", "program": "The DFT code and UppASD 6.0.2", "known_error": "On insulators in our tests, it came within a quarter of the measured ordering temperature for 8 of 17, and was mostly too high."}, "notes": ["These values belong to the calculated collinear order, which may well not be the real one, and another order would have others.", "The couplings are from the energies of collinear orders, with the relaxed crystal held. 12 runs were made, in cells of up to 28 atoms. The k-meshes have 16 to 36 points.", "The Curie–Weiss temperature is much rougher than an ordering temperature, and can have the wrong sign where couplings compete.", "A coupling's neighbours are the number of such pairs that an atom of its first site has, on average.", "With the same couplings, quantum spins S would have mean-field and Curie–Weiss temperatures (S + 1)/S times as large as these classical ones.", "For Cr, Mn, Fe and Ni, r²SCAN's couplings are about 1.2 to 2.2 times too strong (judging by Alaei et al., arXiv:2504.15764). Classical spins order too low, which partly hides that in the temperature.", "The remaining notes are on the crystal's structure and ground state.", "Without a U, the gap in r²SCAN+rVV10 of a compound with moments on an open d shell can be several times too narrow.", "r²SCAN+rVV10 can choose the wrong magnetic order, or give one to a crystal that really has none."], "caution": "Some of these results are doubtful; see the notes after them.", "structure": {"cell": {"a": 5.662, "c": 10.784}, "sites": [["Mn", "2a", 0, 0, 0], ["Ga", "2c", 0, 0.5, 0.25], ["Al", "2b", 0, 0, 0.5], ["Se", "8g", 0.2323, 0.2468, 0.6332]], "relaxed_in": "r²SCAN+rVV10", "starting_structure": "a calculated one from the Open Quantum Materials Database"}, "values": {"neel_temperature_K": null, "mean_field_temperature_K": null, "curie_weiss_temperature_K": -30, "model_keeps_the_order": null, "magnon_bandwidth_meV": null, "mean_spins_with_what_they_induce_μB": {"Mn": 5.0}, "chief_couplings": [{"pair": "Mn–Mn", "distance_Å": 5.66, "neighbours": 4, "spins": "half opposed", "J_meV": -0.41}, {"pair": "Mn–Mn", "distance_Å": 6.72, "neighbours": 8, "spins": "half opposed", "J_meV": -0.34}, {"pair": "Mn–Mn", "distance_Å": 8.01, "neighbours": 4, "spins": "opposed", "J_meV": -0.84}]}, "ground_state": {"method": "r²SCAN+rVV10", "program": "dft", "energy_above_hull_meV_per_atom": 1, "magnetic_order": "antiferromagnetic"}, "notes_on_the_results": {"notes": ["They are fitted to E = −Σ J e·e over pairs of unit vectors, so a positive J favours parallel spins. There are 3 couplings, out to 8.0 Å, which take in those of longer bonds. The fit misses the energies by 0.08 meV per spin, where those energies span 5.7 meV per spin. So large a misfit could hide weak couplings that matter, so the results are rough.", "All of one atom's couplings add up to: Mn +3.36 meV. In such a sum each counts as positive where it favours this order. In the model, parallel spins lie 5.6 meV per spin above this order, with the structure held.", "Cooled in UppASD, the model ends in a spiral or canted state, 0.11 meV per spin below this order. That gain is 6.2% of the cooled state's energy. In that state the Mn–Mn pairs at 6.72 Å that are parallel in this order have a mean cosine of −0.14, and the Mn–Mn pairs at 6.72 Å that are opposed in this order have a mean cosine of −0.19. The gain is under twice what the fit misses its own energies by, so it doesn't show which state is really lower.", "In a classical Monte Carlo (UppASD) the cooled state orders at 7.5 K, against 14 K in mean field. Since that state isn't the collinear order that was calculated, neither of its temperatures is given as a value."]}, "run_times": {"this_property": ["r²SCAN+rVV10 single point, 8 runs (spin-polarised): from 9 s (14 atoms, 32 k-points) to 22 s (28 atoms, 16 k-points) on 16 vCPUs (AMD EPYC), summing to 2.1 min.", "r²SCAN+rVV10 single point, 4 runs (14 atoms, spin-polarised): from 18 s to 26 s (both of those: 36 k-points) on 4 vCPUs (AMD EPYC), summing to 93 s.", "UppASD, classical Heisenberg Monte Carlo temperature scan with the model's ground state (2 spins and 16 couplings per cell, supercells of some thousands of spins): 64 s on 16 vCPUs (AMD EPYC).", "Together these used 57 vCPU-minutes."]}}